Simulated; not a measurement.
{"formula": "CrSb2", "space_group": "Pnnm", "property": "band gap", "method": {"name": "HSE06, without phonons or spin–orbit coupling", "program": "dft", "known_error": "In our tests HSE06 closed several narrow gaps, of up to 0.3 eV, and an optical one of 0.75 eV. A zero can also be false where the real crystal has a lower symmetry."}, "notes": ["The run keeps the crystal's symmetry, so it could miss a gap that needs orbitals or charges to order.", "The remaining notes are on the crystal's structure and ground state.", "r²SCAN puts the magnetic metals Cr, Fe and Co too low in energy beside many of their compounds, so one that has been made can seem unstable, most of all where that element is among its competing phases.", "r²SCAN can give a metal moments that are too large, or that the real one lacks, and can choose the wrong order.", "r²SCAN's large moments on Cr made several metals' volumes over 5% too large in our tests."], "caution": "The crystal's structure or ground state is in some doubt; see the notes after the results.", "values": {"band_gap_eV": 0.0}, "measured": ["The measured band gap is 0.1 eV, at an unstated temperature, taken here to be of the form with space group Pnnm (quoted by Linnemann et al., arXiv:2407.17136, 2024).", "A measured gap includes the effects of vibrations and of spin–orbit coupling, which usually narrow it, and an optical one is lower again by the exciton's binding. Where the gap is indirect, a value that isn't said to be direct or indirect may be the lowest direct gap.", "Measured: band gap 0.07 eV (marcasite).", "Measured: band gap 0.16 eV (marcasite/loellingite type, 300 to 550 K, thermal gap, from slope Eg/2kT, resistivity vs temperature).", "Measured: band gap 0.1 eV (single crystal, activated resistivity)."], "structure": {"cell": {"a": 6.085, "b": 6.952, "c": 3.323}, "sites": [["Cr", "2a", 0, 0, 0], ["Sb", "4g", 0.1767, 0.3648, 0]], "relaxed_in": "r²SCAN", "starting_structure": "a measured one from the Crystallography Open Database"}, "ground_state": {"method": "r²SCAN", "program": "dft", "energy_above_hull_meV_per_atom": 16, "band_gap_eV": 0.0, "band_gap_with_spin_orbit_eV": 0.0, "magnetic_order": "antiferromagnetic"}, "notes_on_the_results": {"notes": ["The valence and conduction bands overlap, by at least 0.46 eV.", "The remaining notes are on the crystal's structure and ground state.", "In its magnetic order, a distortion strains the crystal by up to 0.3% and shifts atoms by up to 0.02 Å, which is averaged out in the structure that is given."]}, "run_times": {"this_property": ["HSE06 single point with band energies (12 atoms, 64 k-points, bands at 5 k-points, spin-polarised): 5.7 min on 16 vCPUs (AMD EPYC).", "HSE06 single point (12 atoms, 64 k-points, spin-polarised): 4.0 min on 16 vCPUs (AMD EPYC).", "Together these used 2.6 vCPU-hours."]}}